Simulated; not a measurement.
{"formula": "SrCuScSe3", "space_group": "P2_1/m", "property": "point defect", "of": {"defect": "N on Se's site", "site": ["Se", "2e", 0.5533, 0.25, 0.8432]}, "method": {"name": "HSE06 supercell at one k-point, with the atoms held where r²SCAN left them after a search in PBEsol, and corrected for its size", "program": "VASP 6.6.1, with our DFT code for the band gap and the permittivities, our DFT code for the step to the valence-band top, and pydefect 0.10.1 for the correction", "known_error": "Only two deep acceptors' levels were checked, which were 0.06 and 0.13 eV deeper than measured. Any check of this hybrid's levels against measurement, here or in the notes, used r²SCAN's step from the supercell's highest filled level to the valence-band top. None was repeated with the hybrid's own step, which is used here. That step is calculated in our DFT code, and is taken to be the same in VASP."}, "notes": ["Charges from +1 to −1 were calculated, in a supercell of 48 atoms whose images lie 10.4 Å apart. There, at one mean-value k-point, away from Γ, VASP relaxed twelve defect structures with PBEsol, and then, with r²SCAN, the best at each charge that the defect held. A relaxation stops, often at its first step in the second functional, once it is predicted to gain under 4 meV more in the first or 8 meV in the second, and that gain is counted. One that runs out of steps may have up to 50 meV left. The size correction (after Kumagai and Oba) uses a static permittivity of 12.4 to 18.1 by axis. Of three sites it is on the one that is lowest at a charge of −1, by 0.37 and 1.11 eV in PBEsol. Its other charges were started only there, and on another site its levels may differ.", "Only the nearest neighbours are listed, so longer bonds may be left out.", "The remaining notes are on the crystal's structure and ground state.", "r²SCAN puts Cu's and Ag's filled d levels too high, so such a compound's gap is typically 0.6 to 1.1 eV too narrow, and can close."], "caution": "Some of these results are doubtful; see the notes after them.", "values": {"host_band_gap_eV": 1.3, "stable_charges": [0, -1], "further_charges_may_be_stable": true, "transition_levels": [{"charges": "0/-1", "above_valence_band_eV": null, "below_conduction_band_eV": null}]}, "structure": {"cell": {"a": 8.25, "b": 3.975, "c": 8.936, "beta": 105.5}, "sites": [["Sr", "2e", 0.1986, 0.25, 0.2465], ["Cu", "2e", 0.0796, 0.25, 0.5853], ["Sc", "2e", 0.676, 0.25, 0.1618], ["Se", "2e", 0.1067, 0.25, 0.8649], ["Se", "2e", 0.5533, 0.25, 0.8432], ["Se", "2e", 0.7656, 0.25, 0.4726]], "relaxed_in": "r²SCAN", "starting_structure": "a calculated one from the Open Quantum Materials Database"}, "ground_state": {"method": "r²SCAN", "program": "our DFT code", "energy_above_hull_meV_per_atom": 6, "magnetic_order": "none"}, "notes_on_the_results": {"notes": ["VASP then ran HSE06 on two of the defect's structures and on the perfect cell, with the atoms held. Those are the states that were stable in r²SCAN or might become so, and the hybrid hasn't tested any other charge. The valence-band top is the perfect cell's highest level, moved by HSE06's own step from its k-point to the true top, and the gap of 1.3 eV is HSE06's by our DFT code. The step from the perfect cell's highest filled level to the valence-band top is 0.37 eV, by two HSE06 runs in our DFT code on r²SCAN's structures: the perfect supercell at its one k-point, and the crystal's own cell on a k-mesh. Having only one k-point shifts that level, usually downwards through the exact exchange, and counting the step from it cancels that error.", "As the Fermi level rises through the gap, the defect's charge goes from 0 to −1. (0/−1) isn't settled: at a charge of 0, the search for a trapped hole found only one that has at most a quarter of its orbital on any one atom, and whose depth this method can't give. It isn't known whether the defect can turn positive.", "Counting from the valence-band top, the study from r²SCAN's energies, in the same gap, has (0/−1) not settled.", "At a charge of −1, it has 3 Sc at 2.06 Å, where Se had 3 Sc at 2.74 Å and 2 Sr at 3.11 Å (of which 2 Sr are now 3.56 Å away), and lies 0.6 Å off the site.", "In HSE06 some of the charge is in a band at a charge of 0, so that state is left out.", "These further numbers aren't settled. A state at a charge of 0 isn't counted, since some of the charge is in a band. If it is counted, then by HSE06's own states, at 0 and −1, (0/−1) lies 0.02 eV inside the valence band. The energy of a hole in a wide orbital depends on the cell. At its one k-point, the perfect crystal's highest filled level lies 0.37 eV below the valence-band top, and the hole gains up to 0.12 eV by exchange with itself.", "The remaining notes are on the crystal's structure and ground state.", "The crystal lies 6 meV per atom above another structure of this formula, one from OQMD in space group Cmcm."]}, "run_times": {"this_property": ["Our DFT code, r²SCAN single point (12 atoms, 36 k-points): 12 s on 4 vCPUs (AMD EPYC).", "Our DFT code, HSE06 single point with band energies (12 atoms, 48 k-points, bands at 1 k-point): 1.7 min on 16 vCPUs (AMD EPYC).", "Our DFT code, r²SCAN single point with band energies (12 atoms, 72 k-points, bands at 4 k-points): 20 s on 4 vCPUs (AMD EPYC).", "Our DFT code, r²SCAN DFPT Γ-point phonons, permittivity and Born charges with their ground state (12 atoms, 144 k-points, further k-points of its own for the field's response): 2.5 min on 16 vCPUs (AMD EPYC).", "pydefect, finite-size charge corrections, 16 runs: 2 to 3 s each on 4 vCPUs (AMD EPYC), summing to 44 s.", "Our DFT code, HSE06 single point of the perfect supercell for the step to the valence-band top (48 atoms, 1 k-point): 36 s on 16 vCPUs (Intel Xeon).", "Our DFT code, HSE06 single point with band edges for the step to the valence-band top (12 atoms, 84 k-points): 54 s on 16 vCPUs (Intel Xeon).", "Its runs, timed or not, include those on the perfect crystal, and the semilocal search for the defect's structures."]}}